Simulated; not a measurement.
{"formula": "ZrTiCo2", "space_group": "P4/mmm", "property": "plasma frequency and Fermi velocity", "method": {"name": "r²SCAN", "program": "The DFT code and BoltzTraP2 26.3.1", "known_error": "In our tests on 28 metals, its plasma frequencies missed the measured ones by 13% in the median and were mostly too high, most of all in the magnets Fe and FeSn, at 1.7 and 2.6 times the measured."}, "notes": ["BoltzTraP2 interpolated the bands from 726 irreducible k-points. The sums over the Fermi surface are at 300 K, without spin–orbit coupling. The plasma frequency is Drude's, unscreened. All electrons are taken to have one mean free path λ, which isn't calculated. Correlations that make electrons heavier are left out.", "These are the figures of the magnetic order that is given, and can change much with that order.", "The remaining notes are on the crystal's structure and ground state.", "r²SCAN puts the magnetic metals Cr, Fe and Co too low in energy beside many of their compounds, so one that has been made can seem unstable, most of all where that element is among its competing phases.", "r²SCAN can give a metal moments that are too large, or that the real one lacks, and can choose the wrong order."], "structure": {"cell": {"a": 3.083, "c": 6.27}, "sites": [["Zr", "1a", 0, 0, 0], ["Ti", "1b", 0, 0, 0.5], ["Co", "2h", 0.5, 0.5, 0.2723]], "relaxed_in": "r²SCAN", "starting_structure": "a calculated one from the Alexandria database"}, "values": {"plasma_frequency_eV": 4.47, "rms_fermi_velocity_1e5_m_per_s": 4.53, "resistivity_times_mean_free_path_1e-16_ohm_m2": 11.8, "lowest_plasma_frequency_eV": 4.07, "highest_plasma_frequency_eV": 4.65, "resistivity_times_mean_free_path_along_best_axis_1e-16_ohm_m2": 10.8, "resistivity_times_mean_free_path_along_worst_axis_1e-16_ohm_m2": 14.5, "spin_polarisation_of_current_percent": 41}, "ground_state": {"method": "r²SCAN", "program": "dft", "energy_above_hull_meV_per_atom": 33, "magnetic_order": "ferromagnetic"}, "notes_on_the_results": {"notes": ["The plasma frequency is 4.65 eV in the ab plane and 4.07 along c, with a root mean square of 4.47.", "The resistivity times λ is 10.8 × 10⁻¹⁶ Ω m² in the ab plane and 14.5 along c, with a harmonic mean of 11.8.", "The mean plasma frequency is 3.74 eV for the majority spin and 2.43 eV for the minority spin, which add in squares. In these sums the two spins have 0.44 and 0.11 states per eV and atom, with root-mean-square velocities of 4.26 and 5.45 × 10⁵ m/s. With one relaxation time, the current's spin polarisation is 41%, in favour of the majority spin."]}, "run_times": {"this_property": ["r²SCAN single point with band energies, 5 runs (4 atoms, 3,600 k-points, spin-polarised): from 11 s (bands at 126 k-points) to 12 s (bands at 320 k-points) on 16 vCPUs (AMD EPYC), summing to 57 s.", "BoltzTraP2, band interpolation and Boltzmann transport, 3 runs (4 atoms): from 7 s (7 bands, 126 irreducible k-points) to 13 s (8 bands, 726 irreducible k-points) on 4 vCPUs (AMD EPYC), summing to 29 s.", "Together these used 17 vCPU-minutes."]}}